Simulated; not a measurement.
{"formula": "Li3Tl2Br5", "space_group": "C2/m", "property": "band gap", "method": {"name": "HSE06, without phonons or spin–orbit coupling, but for the values that name the coupling", "program": "dft", "known_error": "In our tests on ten halides of Tl or Pb, HSE06 without spin–orbit coupling missed the measured gap by 0.3 eV on average, either way."}, "notes": ["The change that spin–orbit coupling makes to the gap is from HSE06 made self-consistent with it.", "In our tests on five halides of Tl or Pb, HSE06's gap with the coupling was 0.4 to 1.0 eV narrower than the measured one.", "Coordinates of k are in the reciprocal axes of the conventional cell."], "structure": {"cell": {"a": 14.491, "b": 4.178, "c": 10.02, "beta": 117.59}, "sites": [["Li", "2a", 0, 0, 0], ["Li", "4i", 0.4365, 0, 0.6912], ["Tl", "4i", 0.1811, 0, 0.7422], ["Br", "2d", 0, 0.5, 0.5], ["Br", "4i", 0.1533, 0, 0.3021], ["Br", "4i", 0.3969, 0, 0.0651]], "relaxed_in": "r²SCAN+rVV10", "starting_structure": "a calculated one, made by putting other elements into a structure from the Materials Project or the Crystallography Open Database and relaxing it with the learned potential PET-OMat"}, "values": {"band_gap_eV": 3.89, "gap_type": "indirect", "valence_top_at": "zone-boundary point k = (1, 0, 0)", "conduction_bottom_at": "zone-boundary point k = (0.5, 0.5, 0)", "least_direct_gap_eV": 4.22, "least_direct_gap_at": "zone-boundary point k = (1, 0, 0)", "band_gap_with_spin_orbit_eV": 3.59, "least_direct_gap_with_spin_orbit_eV": 3.9}, "ground_state": {"method": "r²SCAN+rVV10", "program": "dft", "energy_above_hull_meV_per_atom": 18, "band_gap_eV": 3.46, "band_gap_with_spin_orbit_eV": 3.14, "magnetic_order": "none"}, "run_times": {"this_property": ["HSE06 single point with band energies, 2 runs (10 atoms, 24 k-points): 8 s (bands at 1 k-point) and 11 s (bands at 4 k-points) on 16 vCPUs.", "HSE06+SOC single point with band energies (10 atoms, 24 k-points, bands at 1 k-point): 61 s on 16 vCPUs (Intel Xeon).", "Together these used 21 vCPU-minutes."]}}